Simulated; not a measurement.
{"formula": "Fe5Co3", "space_group": "C2", "property": "relaxed structure and formation energy", "method": {"name": "r²SCAN", "program": "dft", "known_error": "On magnetic metals in our tests, it missed measured formation enthalpies by 0.08 eV per atom and volumes by 2% on average. Its competing phases and elements may have used any of our builds. Put on one zero, their energies agreed within 0.13 meV per atom in nine of ten, but about one magnetic run in fifty ended in another state."}, "notes": ["A learned potential took the relaxation's first steps, and DFT finished it. No distortion of lower symmetry was looked for, except any that an order of spins or orbitals brings, so the crystal may be unstable against one.", "The hull is built from a list of measured and predicted phases of these elements, in the same method. Most of those were relaxed by a learned potential and then loosely by DFT, which in a few left the potential's cell as it was.", "In our tests the cohesive energies of 22 transition metals missed by 0.4 eV per atom on average, and a compound carries its elements' errors in proportion.", "The states at the Fermi level are averaged over about 0.1 eV.", "A label such as Fe1 counts that element's sites, in the structure's order.", "The formation energy is relative to ferromagnetic bcc Fe and ferromagnetic fcc Co (lower in r²SCAN than its usual form).", "r²SCAN puts the magnetic metals Cr, Fe and Co too low in energy beside many of their compounds, so one that has been made can seem unstable, most of all where that element is among its competing phases. In our tests, the formation energies of CoSb, Co₂P, Zr₂Co, HfCo₂, FeGe, FeSi and Cr₃Si lay about 0.1 to 0.2 eV per atom above measured ones, but those of Pt's alloys with Cr or Fe (CrPt₃, FePt, FePt₃ and Fe₃Pt) lay about as far below.", "r²SCAN can give a metal moments that are too large, or that the real one lacks, and can choose the wrong order."], "structure": {"cell": {"a": 4.911, "b": 8.052, "c": 4.91, "beta": 109.44}, "sites": [["Fe", "2a", 0, 0, 0], ["Fe", "2a", 0, 0.4906, 0], ["Fe", "2b", 0, 0.993, 0.5], ["Fe", "4c", 0.2508, 0.7468, 0.2514], ["Co", "2b", 0, 0.4948, 0.5], ["Co", "4c", 0.2478, 0.7445, 0.75]], "relaxed_in": "r²SCAN", "before_relaxation": {"source": "a calculated one from the Alexandria database", "space_group": "C2", "cell": {"a": 4.931, "b": 8.056, "c": 4.932, "beta": 109.46}, "sites": [["Fe", "2a", 0, 0, 0], ["Fe", "2a", 0, 0.4955, 0], ["Fe", "2b", 0, 0.9972, 0.5], ["Fe", "4c", 0.2496, 0.7479, 0.2514], ["Co", "2b", 0, 0.4955, 0.5], ["Co", "4c", 0.2493, 0.7479, 0.7507]]}}, "values": {"formation_energy_eV_per_atom": -0.153, "energy_above_hull_meV_per_atom": 28, "cohesive_energy_eV_per_atom": 4.84, "band_gap_eV": 0.0, "states_at_fermi_level_per_eV_per_atom": 0.34, "unenhanced_sommerfeld_coefficient_mJ_per_K2_per_mol_of_atoms": 0.81, "density_g_per_cm3": 8.27, "volume_Å3_per_atom": 11.44, "magnetic_order": "ferromagnetic", "kind_of_order_is_decided_in_this_method": true, "net_moment_μB_per_formula_unit": 19.35, "dimensions_of_bonding": 3, "is_polar": true, "nearest_neighbours_Å": {"Fe–Co": 2.43}, "neighbours": {"Fe1": "6 Co (2 at 2.43, 2 at 2.84 and 2 at 2.87 Å) and 8 Fe (4 at 2.46, 2 at 2.49 and 2 at 2.82 Å)", "Fe2": "6 Co (2 at 2.44, 2 at 2.46 and 2 at 2.86 Å) and 8 Fe (4 at 2.46 to 2.51 and 4 at 2.81 to 2.84 Å)", "Fe3": "6 Co (2 at 2.45, 2 at 2.46 and 2 at 2.86 Å) and 8 Fe (4 at 2.46 to 2.48 and 4 at 2.82 to 2.84 Å)", "Fe4": "6 Co (3 at 2.45, 2 at 2.46 and 1 at 2.85 Å) and 8 Fe (3 at 2.48 to 2.51 and 5 at 2.81 to 2.85 Å)", "Co1": "10 Fe (6 at 2.45 to 2.46 and 4 at 2.84 to 2.85 Å) and 4 Co (2 at 2.46 and 2 at 2.85 Å)", "Co2": "10 Fe (7 at 2.43 to 2.46 and 3 at 2.86 to 2.87 Å) and 4 Co (1 at 2.46, 1 at 2.82 and 2 at 2.85 Å)"}, "lowest_mixture_of_other_formulas": [{"formula": "Fe9Co7", "space_group": "Pm-3m", "share_of_atoms": 0.588, "formation_energy_eV_per_atom": -0.205, "structure_is_from": "the Materials Project"}, {"formula": "Fe5Co2", "space_group": "R-3m", "share_of_atoms": 0.412, "formation_energy_eV_per_atom": -0.146, "structure_is_from": "Alexandria"}], "energy_above_that_mixture_meV_per_atom": 28}, "notes_on_the_results": {"notes": ["Another structure of this formula, one from the Materials Project in space group Im-3m, lies 28 meV per atom below the crystal. That structure has a formation energy of −0.182 eV per atom and 11.4 Å³ per atom, and is listed with 8 atoms in its primitive cell. On its own mesh of k-points, that structure's gap is zero in r²SCAN."]}, "run_times": {"relaxation_and_ground_state": ["The learned potential PET-OMat, first guess at the structure, which DFT may not use (8 atoms): 10 s on 4 vCPUs (AMD EPYC).", "r²SCAN single point, 27 runs (8 atoms): from 20 s (392 k-points, light settings) to 2.5 min (392 k-points, spin-polarised, light settings) on 4 vCPUs (Intel Xeon), summing to 30 min.", "r²SCAN single point, 26 runs (spin-polarised): from 16 s (16 atoms, 180 k-points, light settings) to 2.1 min (16 atoms, 500 k-points) on 16 vCPUs (Intel Xeon), summing to 15 min.", "r²SCAN relaxation, 7 runs (spin-polarised): from 40 s (8 atoms, 448 k-points, 5 steps) to 95 s (16 atoms, 500 k-points, 4 steps) on 16 vCPUs (Intel Xeon), summing to 7.7 min.", "r²SCAN single point with band energies, 2 runs (8 atoms, 864 k-points, bands at 291 k-points, spin-polarised): 43 to 48 s each on 16 vCPUs (Intel Xeon).", "Together these used 8.6 vCPU-hours."]}}